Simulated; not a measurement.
{"formula": "Ba2CaAl2As4", "space_group": "C2/m", "property": "point defect", "of": {"defect": "La on Ba's site"}, "method": {"name": "r²SCAN+rVV10 supercell at one k-point, searched from several starting structures in PBEsol, corrected for its size, and set against HSE06's band edges", "program": "VASP 6.6.1, with our DFT code for the band edges and the permittivity, and pydefect 0.10.1 for the correction"}, "notes": ["Charges from +1 to −1 were calculated, in a supercell of 54 atoms whose images lie 11.0 Å apart. There, at one mean-value k-point, away from Γ, VASP relaxed eleven defect structures with PBEsol, and then, with r²SCAN+rVV10, the best at each charge that the defect held. A relaxation stops, often at its first step in the second functional, once it is predicted to gain under 4 meV more in the first or 8 meV in the second, and that gain is counted. One that runs out of steps may have up to 50 meV left. The size correction (after Kumagai and Oba) uses a static permittivity of 15.1 to 17.9 by axis.", "Only the nearest neighbours are listed, so longer bonds may be left out."], "caution": "Some of these results are doubtful; see the notes after them.", "values": {"host_band_gap_eV": 0.84, "stable_charges": [1, 0], "transition_levels": [{"charges": "+1/0", "above_valence_band_eV": 0.82, "below_conduction_band_eV": 0.02, "kind": "shallow donor"}], "formation_energy_with_fermi_level_at_valence_band_top_eV": {"+1": 0.06, "0": 0.88}, "formation_energy_with_fermi_level_in_mid_gap_eV": 0.48, "growth_for_these_energies": {"favours_the_defect": "most", "chemical_potentials_from_elements_at_0_K_eV": {"La": -2.37, "Ba": -1.83}, "in_equilibrium_with": ["elemental Al", "solid Ba₃Al₂As₄ from the Materials Project", "solid LaAs from the Materials Project", "solid Ba₃Al₃As₅ from the Materials Project"]}}, "structure": {"cell": {"a": 15.914, "b": 4.129, "c": 7.767, "beta": 109.65}, "sites": [["Ba", "4i", 0.1235, 0, 0.5445], ["Ca", "2a", 0, 0, 0], ["Al", "4i", 0.3296, 0, 0.0231], ["As", "4i", 0.2106, 0, 0.181], ["As", "4i", 0.475, 0, 0.2502]], "relaxed_in": "r²SCAN+rVV10", "starting_structure": "a calculated one from the Alexandria database"}, "ground_state": {"method": "r²SCAN+rVV10", "program": "our DFT code", "energy_above_hull_meV_per_atom": 5, "magnetic_order": "none"}, "notes_on_the_results": {"notes": ["Aligned by the mean electrostatic potential, HSE06's valence-band top lies 0.21 eV below r²SCAN+rVV10's, and its conduction-band bottom 0.09 eV above r²SCAN+rVV10's, whose gap is 0.53 eV with the supercell's settings. Unless it is said below, a deep level stays put while those edges move, so its depth changes by that edge's shift.", "The level (+1/0) is shallow: no deeper state of its electron was found by a search that began in PBEsol, and a hydrogen-like model with a calculated band mass of 0.31 free-electron masses binds it by roughly 0.015 eV.", "At a charge of +1, it has 7 As at 3.01 to 3.62 Å, 1 Ba at 3.73 Å, 2 Al at 3.79 Å and 1 Ca at 3.96 Å, where Ba had 7 As at 3.31 to 3.54 Å, 1 Ba at 3.75 Å, 2 Al at 3.80 Å and 1 Ca at 4.02 Å, and lies 0.3 Å off the site.", "These energies put the crystal 5 meV per atom above its competing phases of other formulas, which is within the functional's error, so it is taken as level with them, which narrows the chemical potentials' range or fixes them.", "Where La has a partly filled d or f shell, its levels are less sure, since r²SCAN misplaces such a shell. At a charge of −1 the extra electrons spread widely from each of the search's usual starting structures that settled in PBEsol, whose conduction band lies too low. So four distorted starting structures were relaxed again at a k-point where that band lies 0.07 eV higher. None gave a settled structure with those electrons localised in the gap. A DX centre isn't ruled out.", "With the Fermi level at the valence-band top, the formation energy is 2.73 eV at a charge of −1. By these runs that charge is never stable, and in a larger cell the defect may not keep it.", "The remaining notes are on the crystal's structure and ground state.", "At its size, the gap in r²SCAN+rVV10 is typically 20 to 40% too narrow, by our tests, and can be under half the real one."], "on_the_method": {"known_error": "Twenty donors' levels were 0.15 eV from measured ones on average, but the seven deeper than 0.1 eV were 0.4 off and the worst 1.4; formation energies were 0.5 eV off for Schottky and Frenkel pairs, nearly all in halides, and a like calculation of neutral oxygen vacancies was 0.8 eV off."}}, "run_times": {"this_property": ["Our DFT code, r²SCAN single point, 2 runs (9 atoms): 9 s (48 k-points) and 16 s (160 k-points) on 4 vCPUs (AMD EPYC).", "Our DFT code, r²SCAN single point with band energies (9 atoms, 96 k-points, bands at 178 k-points): 15 s on 16 vCPUs (AMD EPYC).", "Our DFT code, r²SCAN single point with band energies, 2 runs (9 atoms, 96 k-points): 19 s (bands at 32 k-points) and 19 s (bands at 26 k-points) on 4 vCPUs (AMD EPYC).", "Our DFT code, HSE06 single point with band energies (9 atoms, 80 k-points, bands at 2 k-points): 2.4 min on 16 vCPUs (AMD EPYC).", "Our DFT code, r²SCAN single point with band energies (9 atoms, 80 k-points, bands at 4 k-points): 10 s on 4 vCPUs (AMD EPYC).", "Our DFT code, r²SCAN DFPT Γ-point phonons, permittivity and Born charges with their ground state (9 atoms, 160 k-points, further k-points of its own for the field's response): 95 s on 16 vCPUs (AMD EPYC).", "pydefect, finite-size charge corrections, 13 runs: 2 s each on 4 vCPUs (Intel Xeon), summing to 26 s.", "Its runs, timed or not, include those on the perfect crystal, and any on an element, but not those behind its hull of competing phases."]}}